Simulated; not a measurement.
{"formula": "GdAgSi", "space_group": "P-62m", "property": "magnetic moments under pressure", "method": {"name": "r²SCAN, from cells of slightly less and more volume with the shape and atoms relaxed, at 0 K", "program": "dft", "known_error": "In our tests of r²SCAN on three strongly magnetic metals, the net moment's fall with pressure was within 12% of the measured one in two of them, but three times too small in YFe₂, and in 29 crystals whose d ln m/d ln V was 1 or more, another meta-GGA found no magnetic order in half, and typically differed by a factor of two in the rest."}, "notes": ["The remaining notes are on the crystal's structure and ground state.", "r²SCAN can choose the wrong magnetic order in a metal."], "caution": "The crystal's structure or ground state is in some doubt; see the notes after the results.", "structure": {"cell": {"a": 7.087, "c": 4.226}, "sites": [["Gd", "3f", 0.4173, 0, 0], ["Ag", "3g", 0.7512, 0, 0.5], ["Si", "1a", 0, 0, 0], ["Si", "2d", "1/3", "2/3", 0.5]], "relaxed_in": "r²SCAN", "starting_structure": "a calculated one from the Materials Project"}, "values": {"log_moment_slope_with_log_volume": 0.0, "hydrostatic_bulk_modulus_GPa": 90.1}, "ground_state": {"method": "r²SCAN", "program": "dft", "energy_above_hull_meV_per_atom": 0, "magnetic_order": "antiferromagnetic", "kind_of_order_is_decided_in_this_method": false}, "notes_on_the_results": {"notes": ["With 2% less and more volume (steps of 0.02 in ln V), and the shape and atoms relaxed, in the same magnetic order, the pressure changes by +1.88 and −1.72 GPa, which is a bulk modulus of 90.1 GPa. Each 1% of volume changes a by 0.37% and c by 0.27%.", "The integral of the spin density's size, which is 2.46 μB per atom, changes by 0.00% when squeezed and by 0.00% when stretched, so d ln m/d ln V is 0.00.", "The remaining notes are on the crystal's structure and ground state.", "Learned potentials relaxed some other structures of this formula and put them higher, and DFT didn't calculate them, so one may still be lower.", "The magnetic order is undecided, since the lowest states are too close to rank with confidence."]}, "run_times": {"this_property": ["r²SCAN relaxation in a fixed cell, 7 runs (18 atoms, 240 k-points, spin-polarised): from 76 s (1 step) to 2.4 min (3 steps) on 16 vCPUs (AMD EPYC), summing to 14 min."]}}